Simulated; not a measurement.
{"material": "amorphous Ti₄₉Hf₂₈Ta₂₃ oxide", "nominal_atomic_percent": {"Hf": 8.99, "O": 67.9, "Ta": 7.38, "Ti": 15.73}, "how_its_cells_were_made": "The learned potential PET-MAD-S 1.6 cooled 6 melts of about 100 atoms (starting temperature 3600 to 4400 K) at 80 to 97 K/ps, with its pressure corrected to DFT's, to 45% of their starting temperature, and then to 300 K in a few ps. VASP, in r²SCAN+rVV10 without spin, then relaxed each glass's atoms and volume at 0 K. Springs kept the hot anions from pairing. So fast a quench leaves more disorder than a real glass has, and the composition may really crystallise or unmix.", "cell": "Number 4 of 6. One cell's values scatter about the glass's.", "atoms_in_the_cell": {"Hf": 9, "O": 68, "Ta": 8, "Ti": 15}, "structure": {"method": "A learned potential's quench, last relaxed in r²SCAN+rVV10 by our DFT code.", "cubic_cell_side_angstrom": 10.737, "positions_angstrom": {"Hf": [[8.85, 8.35, 6.0], [9.94, 8.06, 2.8], [6.65, 0.59, 4.76], [1.74, 1.35, 7.14], [7.55, 0.14, 1.1], [9.97, 4.81, 6.82], [6.63, 8.35, 2.76], [2.57, 4.71, 5.14], [5.77, 0.46, 8.3]], "O": [[3.72, 7.24, 1.63], [3.88, 6.26, 4.7], [3.95, 1.42, 7.89], [2.61, 3.21, 6.74], [5.23, 7.15, 10.18], [8.96, 4.26, 2.28], [5.73, 9.31, 1.06], [9.54, 6.65, 6.72], [5.68, 9.21, 8.88], [5.24, 3.88, 6.7], [0.01, 7.52, 9.5], [3.92, 2.67, 10.09], [6.4, 1.25, 10.69], [4.85, 6.59, 7.39], [8.8, 5.28, 10.1], [1.54, 8.44, 7.68], [8.36, 10.53, 5.46], [8.85, 4.28, 5.09], [2.13, 5.94, 6.75], [6.96, 7.9, 6.71], [2.02, 0.38, 3.12], [5.97, 2.98, 8.96], [6.8, 2.52, 4.83], [0.2, 2.87, 3.12], [0.25, 0.57, 5.77], [6.97, 4.08, 0.4], [9.51, 9.57, 7.55], [2.65, 1.45, 1.14], [5.38, 8.46, 4.34], [3.61, 5.06, 9.03], [1.78, 5.86, 0.17], [9.73, 6.69, 1.09], [6.51, 5.65, 5.13], [8.86, 2.63, 9.74], [3.16, 3.05, 4.02], [8.01, 7.77, 9.42], [5.53, 10.63, 6.31], [1.85, 2.42, 9.05], [8.19, 8.16, 4.02], [5.14, 2.2, 2.09], [6.97, 6.56, 1.91], [8.49, 10.34, 10.12], [2.55, 9.86, 0.29], [1.8, 5.53, 3.46], [0.57, 4.29, 5.43], [2.6, 8.81, 4.29], [0.21, 1.37, 0.4], [8.18, 3.89, 7.36], [0.1, 3.9, 0.41], [0.17, 9.49, 0.17], [10.03, 6.28, 3.69], [1.18, 7.9, 2.35], [8.45, 8.89, 1.47], [1.76, 0.0, 8.76], [6.94, 10.42, 3.02], [3.0, 7.84, 9.55], [4.47, 4.61, 0.92], [10.48, 1.88, 7.76], [4.44, 0.09, 9.93], [10.62, 8.64, 4.85], [7.59, 0.99, 7.7], [6.75, 5.52, 8.69], [3.89, 8.51, 6.55], [8.61, 1.52, 1.92], [10.67, 10.14, 2.81], [0.08, 4.55, 8.71], [4.6, 0.45, 3.99], [2.6, 0.09, 5.76]], "Ta": [[3.54, 1.63, 2.96], [10.71, 5.83, 10.34], [3.71, 6.02, 0.06], [1.06, 10.09, 4.52], [5.49, 2.9, 0.37], [4.06, 3.43, 8.09], [6.42, 7.33, 8.52], [10.72, 2.68, 9.6]], "Ti": [[7.6, 3.96, 9.17], [1.12, 10.68, 1.35], [6.99, 4.03, 5.8], [10.19, 4.56, 3.86], [9.19, 0.48, 7.02], [2.93, 7.24, 7.61], [1.44, 8.95, 9.42], [9.18, 8.76, 10.42], [4.05, 9.7, 5.29], [8.11, 5.44, 1.16], [2.58, 7.16, 3.12], [2.88, 1.02, 10.04], [5.33, 6.95, 5.62], [9.95, 2.7, 1.71], [4.51, 9.03, 10.52]]}}, "density": {"method": "The volume that VASP's r²SCAN+rVV10 gave after the learned potential's quench.", "known_error": "It was 4% from the measured density (root mean square) in 45 oxide glasses and dense films.", "g_per_cm3": 6.52}, "thermal_conductivity": {"method": "Calculated by the harmonic theory of Allen and Feldman, in r²SCAN+rVV10 without spin, by our plane-wave PAW DFT code. That relaxed the cell's atoms again at its volume, to 0.003 eV/Å, and found its force constants by perturbation theory, at 500 eV and Γ. They were interpolated to 4×4×4 wavevectors, with the long-ranged forces of the Born charges. A mode's diffusivity sums its couplings to the others by the heat flux, and we gave that sum's delta function a Gaussian's standard deviation of 1.2 meV, which is four spacings of the lower half of the modes. The modes have Bose–Einstein statistics, and the structure is frozen at every temperature. Anharmonicity, the long free paths of sound waves, any electrons' heat and a film's interfaces are left out.", "known_error": "It usually reads low, and it failed its check on films. For about 55 bulk oxide glasses at room temperature, it gave a median 0.8 of the measured value, and 0.65 to 1.1 for eight in ten. About a quarter of those were measured as diffusivities, which we multiplied by our own heat capacities. For 19 oxide and nitride films the median was 0.8 too, but that range was 0.5 to 1.6, and it predicted the changes between one laboratory's films no better than assuming none. In–Zn and In–Ga–Zn oxides read 0.45 to 0.75, and no oxide of Hf or Zr could be checked. Other temperatures are nearly unchecked, and the cold values can be much lower still, as Si₃N₄'s was at 100 K.", "cautions": ["Some of these results are doubtful; see the notes after them."], "at_300_k_w_per_m_k": 0.855, "along_x_y_and_z_at_300_k_w_per_m_k": [0.861, 0.873, 0.832], "by_temperature_w_per_m_k": {"100 K": 0.395, "150 K": 0.56, "200 K": 0.687, "250 K": 0.783, "300 K": 0.855, "400 K": 0.95, "500 K": 1.0, "600 K": 1.04}, "notes_on_the_results": {"cautions": ["In this cell, some interpolated modes away from Γ are imaginary, and are left out."]}}, "dielectric_response": {"method": "Perturbation theory in r²SCAN+rVV10 by our DFT code, on a shifted 2×2×2 mesh, with the ions' part from the harmonic modes at Γ. One soft mode can dominate that part in a cell.", "known_error": "These weren't themselves checked against measurements. In 356 oxide cells both constants were a median 2% above those of a method in VASP, whose static constant erred by about 25% against measured oxides. That one was 1.6 to 1.8 times too high for five of nine films with much La or Zr, and only 0.4 to 0.6 of the four highest measured constants, those of Nb₂O₅, SrTa₂O₆, LaLuO₃ and a bismuth borate.", "electronic_dielectric_constant": 4.81, "static_dielectric_constant": 25.5, "mean_born_charges_e": {"Hf": 5.41, "O": -2.56, "Ta": 6.39, "Ti": 4.97}}, "run_times": ["r²SCAN+rVV10 relaxation, perturbation theory with a field and Allen–Feldman sums in our DFT code (100 atoms): 705 s on 16 vCPUs (AMD EPYC)."]}